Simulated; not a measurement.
{"formula": "CrSbF10", "space_group": "P2_1/c", "property": "refractive index and optical absorption", "method": {"name": "r²SCAN+U+rVV10 by independent particles, moved to HSE06's gap, without excitons, local fields, phonons or spin–orbit coupling", "program": "dft", "known_error": "We have no test on magnets, and in our tests on 54 other crystals with direct gaps over 1.2 eV, it missed the refractive index measured below the gap by 3% on average."}, "notes": ["The onsets share the error of HSE06's gap. In our tests on 44 magnetic insulators of 3d metals, HSE06 missed the measured gap, mostly an edge of absorption, by 0.7 eV on average, and was usually too wide.", "Coordinates of k are in the reciprocal axes of the conventional cell.", "The remaining notes are on the crystal's structure and ground state.", "In our tests on five chlorides and bromides, the gap in r²SCAN with a U was up to 1.5 eV too narrow. We have tested no fluoride, whose gap may be several eV too narrow.", "r²SCAN+U+rVV10 can choose the wrong magnetic order, or give one to a crystal that really has none."], "caution": "Some of these results are doubtful; see the notes after them.", "structure": {"cell": {"a": 5.354, "b": 9.859, "c": 11.879, "beta": 99.41}, "sites": [["Cr", "4e", 0.3306, 0.2451, 0.2106], ["Sb", "2a", 0, 0, 0], ["Sb", "2c", 0, 0, 0.5], ["F", "4e", 0.0388, 0.1968, 0.2308], ["F", "4e", 0.0856, 0.5788, 0.6445], ["F", "4e", 0.1296, 0.0856, 0.6482], ["F", "4e", 0.1825, 0.6571, 0.0459], ["F", "4e", 0.2098, 0.159, 0.0546], ["F", "4e", 0.2723, 0.0688, 0.4377], ["F", "4e", 0.2813, 0.5797, 0.453], ["F", "4e", 0.4143, 0.1741, 0.8362], ["F", "4e", 0.4576, 0.6848, 0.8617], ["F", "4e", 0.4919, 0.1012, 0.2504]], "relaxed_in": "r²SCAN+U+rVV10 (U = 1 eV on Cr)", "starting_structure": "a calculated one from the Materials Project"}, "values": {"refractive_index_at_long_wavelengths": 1.62, "electronic_permittivity": 2.63, "refractive_index_at_589_nm": 1.65, "refractive_index_at_589_nm_by_polarisation": {"at 32° from c": 1.61, "along b": 1.63, "at 22° from a": 1.72}, "birefringence_at_long_wavelengths": 0.095, "birefringence_at_589_nm": 0.106, "abbe_number": 27, "onset_of_direct_absorption_at_1_per_μm_eV": 3.62, "onset_above_band_gap_eV": 0.49, "onset_of_direct_absorption_at_10_per_μm_eV": 5.04, "direct_absorption_at_589_nm_per_μm": 0, "efficiency_of_an_ideal_solar_cell_0.5_μm_thick_by_direct_absorption_percent": 0.8}, "ground_state": {"method": "r²SCAN+U+rVV10", "program": "dft", "energy_above_hull_meV_per_atom": 0, "magnetic_order": "ferromagnetic", "kind_of_order_is_decided_in_this_method": false}, "notes_on_the_results": {"notes": ["Every transition is moved up by 1.97 eV, which makes the least direct gap 3.13 eV, as in HSE06. That is also its band gap.", "The transition across r²SCAN+U+rVV10's least direct gap, at the zone-boundary point k = (0.5, 0, 0), is forbidden or nearly so: its Kane energy 2|p|²/m is under 0.01 eV. No transition at that point up to 3.0 eV higher has a mean Kane energy of 1 eV.", "Direct absorption that is under 1 per μm, but can still matter in a thick piece, begins at the least direct gap of 3.13 eV.", "Some polarisation reaches 1 per μm at 3.61 eV, and at 3.73 eV all of them do, a spread of 0.12 eV. The first polarisation lies at 14° from a and the last along b, 90° apart.", "Up to 10 eV, the mean ε₂, smoothed, has peaks of 1.6 at 5.6 eV, 1.9 at 6.8 eV, 1.7 at 8.2 eV and 3.1 at 9.4 eV.", "Sunlight (AM1.5G) offers 1.2 mA/cm² above the band gap of 3.13 eV, of which a film 500 nm thick on a mirror, with no reflection at its front, absorbs 0.3. With only the radiative loss of a perfect absorber with that gap, a film's efficiency would be 0.8%. That is as uncertain as the absorption near the edge.", "The shift exceeds the gap that it corrects, so the strength of the absorption near the edge is uncertain. Where that absorption is strong, the index is uncertain too, even at long wavelengths. In a magnet one shift for all transitions is crude, and those within an ion's own shell, which colour many such crystals, are missing. Local fields would lower the index and the absorption most for light polarised perpendicular to its chains. If p, d or f levels of Sb form a band edge, spin–orbit coupling mixes them, which can brighten a weak or forbidden transition, though not one that parity forbids, and can shrink the spread between polarisations.", "The remaining notes are on the crystal's structure and ground state.", "The magnetic order is undecided, since the lowest states are too close to rank with confidence."]}, "run_times": {"this_property": ["HSE06 single point with band energies (48 atoms, 16 k-points, bands at 5 k-points, spin-polarised): 2.4 min on 32 vCPUs (AMD EPYC).", "r²SCAN+U+rVV10 single point with independent-particle optics, 2 runs (48 atoms, 72 k-points, spin-polarised): 2.8 min (1 k-point for the optics, 80 empty bands) and 58 min (156 empty bands) on 16 vCPUs (AMD EPYC).", "Together these used 18 vCPU-hours."]}}